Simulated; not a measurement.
{"formula": "CaMg3SiN4", "space_group": "I4_1/a", "property": "point defect", "of": {"defect": "Mg on Ca's site"}, "method": {"name": "r²SCAN supercell at one k-point, searched from several starting structures in PBEsol, relaxed in VASP, given its energies by single points in our DFT code, corrected for its size, and set against HSE06's band edges", "program": "VASP 6.6.1 for the supercells' structures, with our DFT code for their energies, our DFT code for the band edges and the permittivity, and pydefect 0.10.1 for the correction", "known_error": "This sort of defect wasn't checked systematically, but donors' levels deeper than 0.1 eV were 0.4 eV from measured ones on average, and anion vacancies' 0.6 eV; formation energies were 0.5 eV off for Schottky and Frenkel pairs, nearly all in halides, and a like calculation of neutral oxygen vacancies was 0.8 eV off. All those tests but the oxygen vacancies' had VASP's energies for the supercells, and not our DFT code's. The cells weren't relaxed again in our DFT code, which would usually change the energies only slightly."}, "notes": ["Charges from +2 to −2 were calculated, in a supercell of 72 atoms whose images lie 10.5 Å apart. There, at one mean-value k-point, away from Γ, VASP relaxed 17 defect structures with PBEsol, and then, with r²SCAN, the best at each charge that the defect held. A relaxation stops, often at its first step in the second functional, once it is predicted to gain under 4 meV more in the first or 8 meV in the second, and that gain is counted. One that runs out of steps may have up to 50 meV left. The size correction (after Kumagai and Oba) uses a static permittivity of 12.6 to 15.0 by axis.", "N₂ is taken as no richer than at 1000 K and 1 bar, and all else is at 0 K.", "An electron that might trap itself beside it wasn't sought. Only the nearest neighbours are listed, so longer bonds may be left out. HSE06 often makes so wide a gap too narrow, by a few tenths of an eV or, in the widest, by over 2 eV, so levels may lie further from one edge or both than is given, and one just inside the true gap may be missed. The edges' error also passes into the formation energies of charged states, and of those with a shallow or localised carrier.", "The remaining notes are on the crystal's structure and ground state.", "The gap in r²SCAN is typically 20 to 30% too narrow, by our tests."], "caution": "Some of these results are doubtful; see the notes after them.", "structure": {"origin_choice": 2, "cell": {"a": 11.376, "c": 13.413}, "sites": [["Ca", "16f", 0.2255, 0.0148, 0.4037], ["Mg", "16f", 0.0067, 0.3841, 0.3221], ["Mg", "16f", 0.0155, 0.0886, 0.0605], ["Mg", "16f", 0.0294, 0.094, 0.5612], ["Si", "16f", 0.0399, 0.0693, 0.8032], ["N", "16f", 0.0398, 0.3992, 0.9137], ["N", "16f", 0.0539, 0.4289, 0.699], ["N", "16f", 0.0877, 0.4226, 0.1843], ["N", "16f", 0.0992, 0.42, 0.4537]], "relaxed_in": "r²SCAN", "starting_structure": "a measured one from the Crystallography Open Database"}, "values": {"host_band_gap_eV": 3.7, "stable_charges": [0], "transition_levels": [], "formation_energy_with_fermi_level_at_valence_band_top_eV": {"0": 0.9, "-1": 4.72, "-2": 9.12}, "formation_energy_with_fermi_level_in_mid_gap_eV": 0.9, "growth_for_these_energies": {"favours_the_defect": "most", "chemical_potentials_from_elements_at_0_K_eV": {"Mg": 0.0, "Ca": -0.71}, "in_equilibrium_with": ["solid Mg₃N₂ from the Materials Project", "solid MgSiN₂ from the Materials Project"]}, "opposite_growth": {"chemical_potentials_from_elements_at_0_K_eV": {"Mg": -0.06, "Ca": -0.27}, "in_equilibrium_with": ["solid CaMg₂N₂ from the Materials Project", "solid Ca₅Si₂N₆ from the Materials Project"], "adds_to_formation_energy_eV": 0.51}}, "ground_state": {"method": "r²SCAN", "program": "our DFT code", "energy_above_hull_meV_per_atom": 0, "magnetic_order": "none"}, "notes_on_the_results": {"notes": ["Aligned by the mean electrostatic potential, HSE06's valence-band top lies 0.58 eV below r²SCAN's, and its conduction-band bottom 0.02 eV above r²SCAN's, whose gap is 3.10 eV with the supercell's settings. Unless it is said below, a deep level stays put while those edges move, so its depth changes by that edge's shift.", "The formation energies and levels are from single points in our DFT code with r²SCAN, at the same k-point, on the structures that VASP relaxed: the perfect cell's and the defect's at charges of +2, 0, −1 and −2, and also as the trapped hole distorts it. The elements' energies are our DFT code's too, as the chemical potentials are. The structures, the spins, the orbitals that decide which states count and the relaxation that follows a capture are VASP's. So are r²SCAN's own gap and band edges above, and the energy by which the perfect crystal traps a carrier, which therefore compares only roughly with the energies here.", "No negative state was found to be stable in the gap (though the crossing (0/−1) lies only 0.12 eV inside the conduction band).", "At a charge of 0, it has 4 N at 2.26 to 2.45 Å and 3 Mg at 2.90 to 2.93 Å, where Ca had 6 N at 2.53 to 2.91 Å and 3 Mg at 3.06 to 3.08 Å (of which 2 N are now 2.98 to 3.31 Å away), and lies 0.5 Å off the site. At a charge of +1 the defect has the localised hole. 35% of its orbital is on one N, with 30% on another N nearby. The first N's bond to Si, of 1.75 Å, hardly changes, its 3 bonds to Mg, of 2.05 to 2.14 Å, lengthen by between 0.04 and 0.06 Å, and its bond to Ca, of 2.55 Å, lengthens by 0.09 Å.", "The following capture's numbers are only for information, and aren't settled, since the energy of one of its two charges isn't. At a charge of +1 the defect can capture an electron from the conduction-band bottom, which frees 3.38 eV. The atoms then move, by 1.4 amu^½ Å in mass-weighted distance, and give 0.58 eV to phonons, so the emission peaks at 2.79 eV. Of that relaxation, 0.28 eV is the correction for the cell's size, mostly for the ions' polarisation beyond it. The motion and its forces are only those within the cell. By the forces that set off that motion, the phonons' mean energy is 69 meV, and so the Huang–Rhys factor is 8.5. That makes the band 0.47 eV wide at half its height in the cold, and 0.51 eV at 300 K. The two states' parabolas cross 3.4 eV up, which is the classical barrier to capture without light. Any error in HSE06's gap passes into these energies.", "A hole traps itself beside it by 0.33 eV, and in the perfect crystal by 0.24 eV, both by VASP, so the defect hardly binds it, and the energy and levels at a charge of +1 aren't counted.", "These numbers aren't settled, and are only for information. With the Fermi level at the valence-band top, the formation energy came out at 0.57 eV at a charge of +1. A localised carrier's energy is from an orbital of the distorted cell without it, and moves with its band edge from r²SCAN to HSE06. Counted from the valence-band top, the runs put the level (+1/0) at 0.33 eV."]}, "run_times": {"this_property": ["Our DFT code, r²SCAN single point (72 atoms, 16 k-points): 9 s on 16 vCPUs (AMD EPYC).", "Our DFT code, HSE06 single point with band energies (72 atoms, 2×2×2 k-mesh, bands at 1 k-point): 2.9 min on 32 vCPUs (AMD EPYC).", "Our DFT code, r²SCAN single point with band energies (72 atoms, 3×3×3 k-mesh, bands at 4 k-points): 15 s on 16 vCPUs (AMD EPYC).", "Our DFT code, r²SCAN DFPT Γ-point phonons, permittivity and Born charges with their ground state (72 atoms, 16 k-points, further k-points of its own for the field's response): 6.1 min on 16 vCPUs (AMD EPYC).", "pydefect, finite-size charge corrections, 24 runs: 2 to 4 s each on 4 vCPUs, summing to 57 s.", "Our DFT code, r²SCAN single point, 6 runs (72 atoms, 1 k-point): from 13 s to 91 s (spin-polarised, charged cell) on 4 vCPUs (Intel Xeon), summing to 3.7 min.", "Our DFT code, r²SCAN single point with band energies (72 atoms, 3×3×3 k-mesh, bands at 11 k-points): 54 s on 4 vCPUs (Intel Xeon).", "Its runs, timed or not, include those on the perfect crystal, and any on an element, but not those behind its hull of competing phases."]}}